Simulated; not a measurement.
{"material": "P4/mmm TiAlN₂(001) [rock salt (100)] on Pm-3m RuAl(100)", "family": "joints between two conductors", "design": {"substrate": "RuAl", "film": "TiAlN2", "fit": 1}, "method": "One abrupt interface between two stoichiometric slabs in vacuum, at 0 K, with the film strained to the substrate. Indices are on the axes of each space group's standard setting. Each crystal was relaxed beforehand in r²SCAN+rVV10 in VASP. The learned potential PET-MAD ranked its faces and endings, and with D3 chose the arrangement, and but for magnetic metals and some other magnets set the film's thinning and inner displacements and each slab's far face, which DFT holds as they are. r²SCAN+rVV10 in our DFT code (PAW, 480 eV, dipole correction) relaxed up to 6 Å on each side of the interface, and the same atoms of each slab alone, for up to three pairs of endings. The values are those of the pair with the highest work of separation less the cost of its two cuts, which is the potential's less what the bare slabs gain in DFT.", "check_against_measurements": {"summary": "The works were compared with published values for 30 pairs. The 6 pairs of solid elements, whose values rest on estimated surface energies, were 0.27 J/m² off (root mean square), but the 24 of a metal on a carbide, nitride or boride, mostly measured as liquid drops and then raised by 28% (the median by which the solid metals' calculated surface energies exceed their liquids' measured surface tensions), were 1.3 J/m² too high on average, and their differences hardly beat predicting none (1.15 against 1.26 J/m²). The work functions of 41 faces, nearly all of elements, were 0.31 eV off, and 0.11 eV too low on average. Works between other compounds, and the distance, are unchecked. About a fifth of the library was added after this comparison: most of its magnets, ordered alloys and semimetals, every crystal of over 24 atoms, and those with Pr, Nd or a noble gas.", "properties": {"work of separation": {"bar": "missed, with an error in a change of 1.18 J/m², against a bar of 0.45 and 1.44 for predicting no change", "least_change_taken_as_resolved": "1.45 J/m²"}, "contact potential": {"bar": "missed, with an error in a change of 0.41 eV, against a bar of 0.30 and 0.82 for predicting no change", "least_change_taken_as_resolved": "0.45 eV"}}}, "warnings": ["Under this face, TiAlN₂'s ordered cell has planes with unlike shares of Al and Ti, where a random alloy's are alike. So its bare levels and the values belong to this ordering and ending, and needn't be the alloy's.", "TiAlN₂ is a small ordered cell, which stands for a crystal whose mixed atoms are usually disordered.", "Nothing tests how far the two crystals would react in time, or whether this interface could be grown. Other faces, endings or oxygen contents can give very different values."], "substrate": {"formula": "RuAl", "space_group": "Pm-3m", "lattice_lengths_A": [2.979, 2.979, 2.979], "face": "(100)", "cells_in_the_ending": 1, "outer_planes_before_relaxing": "Ru, Al at 1.5 Å, Ru at 3.0 Å", "on_the_relaxed_bare_face": "each element's outermost atom lies at a depth of 0.0 Å for Ru and 1.4 Å for Al", "bare_work_function_eV": 4.28}, "film": {"formula": "TiAlN2", "space_group": "P4/mmm", "lattice_lengths_A": [2.923, 2.923, 4.207], "face": "(001)", "cells_in_the_ending": 1, "outer_planes_before_relaxing": "TiN, AlN at 2.1 Å", "on_the_relaxed_bare_face": "each element's outermost atom lies at a depth of 0.0 Å for N, 0.0 Å for Ti and 2.1 Å for Al", "note": "The lattice lengths are the unstrained crystal's, and the bare levels the strained film's.", "bare_work_function_eV": 1.71}, "fit": "1 cell of TiAlN₂(001) on 1 of RuAl(100), with [010] along [010], in 8.9 Å² and 20 atoms; the film is strained by +1.9% and +1.9% in the plane and −1.0% along its normal", "values": {"work_of_separation_J_per_m2": 6.36, "shortest_distance_across_A": 2.1, "contact_potential_eV": -2.57}, "standard_errors": {}, "definitions": {"work_of_separation_J_per_m2": "The energy to part the interface into two relaxed slabs, with the film still strained.", "shortest_distance_across_A": "The shortest distance between an atom of the substrate and one of the film.", "contact_potential_eV": "The film's work function less the substrate's, on the bare faces that join."}, "search": ["the learned potential PET-MAD, with D3's dispersion, relaxed 32 placings of 4 pairs of endings, and has a work of separation of 6.41 J/m² for this one", "RuAl ends, before relaxing and in one cell of its face, in Ru, Al at 1.5 Å, Ru at 3.0 Å", "TiAlN₂ ends, before relaxing and in one cell of its face, in TiN, AlN at 2.1 Å", "TiAlN₂'s indices are on its ordered cell's axes, and its (001) is the (100) face of its parent rock salt"], "other_endings": ["in the same DFT with TiAlN₂ ending in AlN, TiN at 2.1 Å, which ranks 1.74 J/m² behind: contact potential −1.57 eV and work of separation 4.63 J/m², with a bare work function of 2.71 eV for TiAlN₂ and N–Ru nearest across (its joined cell's furthest atom, of Al, moved 0.49 Å)"], "bonding": "shortest distance across 2.10 Å (N–Ru, the film's atom first); contacts within 1.17 times their covalent radii and 0.7 Å of both atoms' shortest: N–Ru 11.3 per nm² at 2.10 Å, Ti–Ru 45.1 per nm² at 2.76 Å, Ti–Al 11.3 per nm² at 3.22 Å", "structure": {"cell_A": [[2.979, 0.0, 0.0], [0.0, 2.979, 0.0], [0.0, 0.0, 35.84]], "symbols": "Al Ru Al Ru Al Ru Al Ru Al N Ti N Al N Ti N Al N Ti N", "substrate_atoms": 8, "positions_from_the_learned_potential_A": [[1.49, 1.49, 6.69], [0.0, 2.98, 7.95], [1.49, 1.49, 9.51], [0.0, 2.98, 10.96], [1.49, 1.49, 12.44], [2.98, 0.0, 13.93], [1.49, 1.49, 15.39], [2.98, 0.0, 16.89], [2.98, 2.98, 29.06], [1.48, 1.49, 29.15], [1.49, 1.49, 27.03], [2.98, 2.98, 27.01], [2.98, 2.98, 24.97], [1.49, 1.49, 24.97], [1.49, 1.49, 22.89], [2.98, 2.98, 22.94], [2.98, 0.0, 20.84], [1.49, 1.49, 20.88], [1.49, 1.49, 18.64], [2.98, 2.98, 18.95]], "relaxed_positions_A": [[1.49, 1.49, 6.69], [0.0, 2.98, 7.95], [1.49, 1.49, 9.51], [0.0, 2.98, 10.96], [1.49, 1.49, 12.47], [2.98, -0.0, 13.97], [1.49, 1.49, 15.46], [2.98, -0.0, 16.9], [2.98, 2.98, 29.16], [1.48, 1.49, 29.24], [1.49, 1.49, 27.12], [2.98, 2.98, 27.1], [2.98, 2.98, 25.06], [1.49, 1.49, 25.06], [1.49, 1.49, 22.98], [2.98, 2.98, 23.01], [2.98, -0.0, 20.89], [1.49, 1.49, 20.95], [1.49, 1.49, 18.68], [2.98, 2.98, 19.0]], "largest_force_eV_per_A": 0.024}, "run_times": ["structure search with the learned potential PET-MAD and D3 (20 atoms): 62 s on 16 vCPUs (Intel Xeon).", "r²SCAN+rVV10 relaxation of a slab in our DFT code, 5 runs (8 to 20 atoms): 14 to 52 s each on 16 vCPUs (AMD EPYC, Intel Xeon).", "r²SCAN+rVV10 single point of a slab in our DFT code, 5 runs (8 to 20 atoms): 8 to 165 s each on 16 vCPUs (AMD EPYC, Intel Xeon)."]}